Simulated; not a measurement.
{"property": "adsorption energy", "adsorbate": "Cl", "adsorbate_name": "chlorine atom", "adsorbate_formula": "Cl", "surface": "Ir(111), with a quarter layer of O in fcc hollows (2×2)", "series": ["Adsorption of single atoms on Ir(111), with a quarter layer of O in fcc hollows (2×2), changing the element", "Adsorption of Cl on metals with adsorbed O, changing the metal, with its usual cover of O"], "definition": "The energy of the slab with one adsorbate, less those of the relaxed clean slab and the free adsorbate, so that a negative one means binding. It has no zero-point, thermal or spin–orbit term.", "method": "Plane-wave PAW DFT, with a dipole correction and Gaussian smearing of 0.2 eV, extrapolated to none. r²SCAN+rVV10 relaxed the slabs at a cutoff of 570 eV with a shifted 2×2 mesh, and their energies are single points with a shifted 3×3 mesh. rev-vdW-DF2, vdW-DF2 and RPBE each relaxed the lowest structure and its references again, with no search of its own (so a looser form may be lower in it) and with the slab scaled to its own lattice, at 510 eV (570 for vdW-DF2). The free adsorbate is in a box, at Γ with 0.01 eV of smearing. The DFT code's cutoffs are the middle of a smooth edge, and its single points have its search for lower electronic states. The slab's runs have no spin, and that with the adsorbate was tested for a magnetic state.", "slab": "The slab was cut from the bulk crystal, with 4 atomic layers. The lowest 2 are held at the bulk's places. Its cell has 64 Ir and 4 O, and one adsorbate on one side, which is 0.98 per nm².", "search": "The learned potential PET-MAD with D3 and another learned potential proposed poses from 128 starts and 8 further moves. DFT took a few steps in 5 trials, and went on to relax 2. The search didn't look for reactions with the surface or for sites beneath it, which may lie lower. Starts were put in contact, so a barrier may lie between the gas and a structure here.", "known_errors": "This sort of face wasn't checked against measurements. On others r²SCAN+rVV10 mostly bound small adsorbates too strongly, with mean errors of 23% for atoms, radicals and CO on bare metals, 31% for other molecules there and 41% on bare conducting compounds. Against the RPA on its own structures, on Cu, Ru, Mo and TiN, r²SCAN+rVV10 bound molecules more strongly by 0.42 eV on average (44%, in 38 cases), and atoms and radicals by 0.45 eV (12%, in 17). rev-vdW-DF2 did so by 21% and 13%. In 70 random cases, two searches that were at least as thorough as this one differed by over 0.05 eV in five (by up to 1.2 eV, or about 50%), and in a sixth only one of them found a minimum with the molecule whole. So a lower structure is missed in a few per cent or more. In 25 cases, 1.3 to 2 times the area moved the energy by 0.02 eV on average (1%), and 0.19 at most. On ten metallic faces two more held layers moved CO's and O's energies by 0.06 eV on average (2%), and by 0.13 at most. ", "adsorption_energy_eV": {"r²SCAN+rVV10": -3.07, "rev-vdW-DF2": -2.99, "vdW-DF2": -2.56, "RPBE": -2.44}, "the_same_from_half_of_Cl2_eV": {"r²SCAN+rVV10": -1.77, "rev-vdW-DF2": -1.57, "vdW-DF2": -1.43, "RPBE": -1.15}, "in_r²SCAN+rVV10": {"geometry": {"about": "A bond here is a distance within 0.4 Å of the sum of two covalent radii, or 0.3 Å with H.", "binding": "It is bonded to 1 Ir of the surface.", "bonds_to_the_surface": {"adsorbate Cl to surface Ir": {"ang": [2.29], "bond_index_ICOBI": [0.51]}}, "height_of_its_lowest_Cl_over_the_outermost_O_ang": 1.11, "largest_move_in_the_slab_but_for_H_ang": {"Ir": 0.07}, "shortest_distance_to_its_periodic_images_ang": 10.84}, "parts_of_the_energy_eV": {"straining_the_slab": 0.06, "joining_the_two_in_those_shapes": -3.13}, "rVV10's_term_within_the_whole_eV": -0.2, "bader_charges_e": {"net_on_the_adsorbate's_atoms": -0.39, "at_its_closest_bonds_before_and_after": {"surface Ir": [-0.06, 0.15]}}, "work_function_clean_and_covered_eV": [5.76, 6.05], "d_band_centre_of_the_clean_site_from_the_fermi_level_eV": {"Ir": -2.27}, "moments_muB": {"free_adsorbate": 1.0, "clean_slab": 0.0, "slab_with_the_adsorbate": 0.0, "of_which_on_the_adsorbate_by_hirshfeld": 0.0}, "vibrations": {"about": "Harmonic and unscaled. The slab is fixed but for atoms bonded to the adsorbate (unless 6.5 or more times as heavy as their partner), so some modes are partly the slab's. The zero-point change is with all of it fixed. The adsorbed list has only modes with over 12% of their kinetic energy on the adsorbate. Modes against the surface are rough, and those under 100 cm⁻¹ aren't listed.", "adsorbed_per_cm": [335], "change_of_zero_point_energy_on_adsorption_eV": 0.03}, "other_relaxed_structures": [{"binding": "It is bonded to 3 Ir of the surface, in a hollow with no atom of the next layer beneath it.", "closest_bonds": ["adsorbate Cl to surface Ir, 2.42 Å", "adsorbate Cl to surface Ir (which had 1 O among its neighbours), 2.59 Å"], "energy_from_the_same_zero_eV": -2.79}], "structure": {"about": "In Å, from the slab's nearest atom, with z along the outward normal.", "cell_ang": [[10.844, 0.0, 0.0], [-5.422, 9.391, 0.0], [0.0, 0.0, 25.0]], "adsorbate": ["Cl -0.01 0.01 2.29"], "nearest_atoms_of_the_slab": ["Ir 0.00 0.00 0.00", "O -2.72 1.57 1.17", "O 2.71 1.57 1.17", "O -0.01 -3.13 1.17", "Ir -1.30 2.41 -0.01", "Ir -2.74 -0.08 -0.01", "Ir 1.29 2.41 -0.01", "Ir -1.44 -2.32 -0.01", "Ir 2.73 -0.07 -0.01", "Ir 1.43 -2.33 -0.01"]}}, "as_the_other_functionals_relaxed_it": {"rev-vdW-DF2": {"lattice_longer_by_percent": 0.6, "bond_from_its_Cl_to_Ir_ang": 2.3}, "vdW-DF2": {"lattice_longer_by_percent": 4.0, "bond_from_its_Cl_to_Ir_ang": 2.37}, "RPBE": {"lattice_longer_by_percent": 1.4, "bond_from_its_Cl_to_Ir_ang": 2.33}}, "orbital_levels_from_the_vacuum_eV": {"about": "An empty level within 1.2 eV of the vacuum is left out.", "r²SCAN+rVV10": {"free_adsorbate": {"highest_filled": -8.41, "lowest_empty": -7.13}}}, "runs_below": "They are those on the slab with its adsorbate, and any that ran out of memory. The references' had like inputs, and are left out with their warnings. The first steps were stopped after six on purpose, which the DFT code can call a failure.", "run_times": ["relaxations with a learned potential, and not DFT (69 atoms): 7 s on one shared H100.", "search for poses with the learned potential PET-MAD-S 1.6.0 and D3 (69 atoms): 317 s on 16 vCPUs (AMD EPYC).", "r²SCAN+rVV10 first steps from several poses in the DFT code, 2 runs (69 atoms): 209 to 542 s each on 8 vCPUs (AMD EPYC).", "r²SCAN+rVV10 forces at displaced structures, for vibrations, in the DFT code (69 atoms): 828 s on 8 vCPUs (AMD EPYC).", "r²SCAN+rVV10 single point (69 atoms): 1,063 s on 16 vCPUs (AMD EPYC).", "r²SCAN+rVV10 single point (69 atoms): 411 s on 8 vCPUs (AMD EPYC).", "rev-vdW-DF2 relaxation (69 atoms): 144 s on 8 vCPUs (AMD EPYC).", "rev-vdW-DF2 single point (69 atoms): 117 s on 8 vCPUs (AMD EPYC).", "vdW-DF2 relaxation (69 atoms): 243 s on 8 vCPUs (AMD EPYC).", "vdW-DF2 single point (69 atoms): 99 s on 8 vCPUs (AMD EPYC).", "RPBE relaxation (69 atoms): 103 s on 8 vCPUs (AMD EPYC).", "RPBE single point (69 atoms): 138 s on 8 vCPUs (AMD EPYC)."]}